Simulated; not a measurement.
{"formula": "YBi2NpO8", "space_group": "Cmmm", "property": "effective masses", "method": {"name": "r²SCAN without spin–orbit coupling or phonons, as the bare bands' conductivity masses, averaged over each edge's carriers at 300 K", "program": "The DFT code and BoltzTraP2 26.3.1"}, "notes": ["A carrier's mass is the harmonic mean over directions.", "The distance to the next band is the least at one k-point, among the states within 0.1 eV of the edge.", "A density-of-states mass gives the effective density of states at 300 K, and can lie under the conductivity mass where a band isn't parabolic.", "Values are capped at 50 mₑ. A heavier mass is only rough, and the interpolation's noise can make it far too light.", "In reality an actinide's 5f bands are much changed by spin–orbit coupling and by correlation, which are left out, so the figures for any edge that is made of them are only a rough guide.", "Coordinates of k are in the reciprocal axes of the conventional cell.", "The remaining notes are on the crystal's structure and ground state.", "Where empty 5f levels set the gap, that in r²SCAN can be far narrower than a hybrid functional's, and we haven't tested it against measurement."], "caution": "Some of these results are doubtful; see the notes after them.", "structure": {"cell": {"a": 7.352, "b": 7.422, "c": 7}, "sites": [["Y", "2a", 0, 0, 0], ["Bi", "4l", 0, 0.5, 0.2376], ["Np", "2d", 0, 0, 0.5], ["O", "4i", 0, 0.3103, 0], ["O", "4j", 0, 0.2529, 0.5], ["O", "8o", 0.1807, 0, 0.2661]], "relaxed_in": "r²SCAN", "starting_structure": "a calculated one from the Alexandria database"}, "values": {"electron_mass_mₑ": "over 50", "electron_masses_by_direction_mₑ": {"along a": "over 50", "along b": "over 50", "along c": "over 50"}, "electron_density_of_states_mass_mₑ": 33, "effective_density_of_conduction_states_at_300_K_per_cm3": 4.8e+21, "conduction_bottom_at": "zone-boundary point k = (0, 1, 0)", "distance_to_the_next_conduction_band_eV": 0.54, "hole_mass_mₑ": 1.4, "hole_masses_by_direction_mₑ": {"along c": 0.88, "along a": 1.7, "along b": 2.7}, "hole_density_of_states_mass_mₑ": 1.5, "effective_density_of_valence_states_at_300_K_per_cm3": 4.8e+19, "valence_top_at": "zone-boundary point k = (0, 1, 0)", "distance_to_the_next_valence_band_eV": 1.31}, "ground_state": {"method": "r²SCAN", "program": "dft", "energy_above_hull_meV_per_atom": 94, "magnetic_order": "none"}, "notes_on_the_results": {"notes": ["Electrons, whose edge lies at the zone-boundary point k = (0, 1, 0): 110 mₑ along a, 220 along b and 640 along c, with a harmonic mean of 190. Their density-of-states mass, with all bands and valleys, is 33.1 mₑ. At the edge's own wavevector, the next band lies 0.72 eV higher. Among the states within 0.1 eV of the edge, that vertical distance falls to about 0.54 eV.", "The gap of these bands, 0.30 eV, is well under HSE06's with spin–orbit coupling, 1.41, so their edges may be other states than the real ones, or have other shapes."], "on_the_method": {"known_error": "We have no test on bands as narrow as its electrons', whose masses depend strongly on the functional, and whose real carriers often hop as small polarons."}}, "run_times": {"this_property": ["r²SCAN single point with band energies, 2 runs (12 atoms, 108 k-points): 18 s (bands at 1 k-point) and 25 s (bands at 55 k-points) on 4 vCPUs (Intel Xeon).", "r²SCAN single point with band energies, 4 runs (12 atoms, 108 k-points): from 8 s (bands at 117 k-points) to 24 s (bands at 320 k-points) on 16 vCPUs, summing to 59 s.", "BoltzTraP2, band interpolation and Boltzmann transport (12 atoms, 2 bands, 315 irreducible k-points): 3 s on 4 vCPUs (Intel Xeon).", "Together these used 19 vCPU-minutes."]}}